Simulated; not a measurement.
{"series": "Al(CH3CH(CH2)CH3)I* → AlI* + CH3CH(CH2)CH3* (CH3CH(CH2)CH3 is isobutyl, C4H9), on the clean faces of conductors", "what_changes": "the face", "about": "These values are gathered from the members' own records, and the series may have further members that aren't given here. A pair of members is compared in the methods that have both. The methods disagree on it if two put it in opposite orders, each by more than any stated margin, and it's otherwise too close to tell if one is within that margin. Signs are counted likewise. A percentage is null where the mean size is within the margin. Agreement between methods doesn't show that they're right.", "quantities": [{"quantity": "the reaction's energy, in eV", "methods_and_checks": ["Plane-wave PAW DFT. rev-vdW-DF2 made the structures and vibrations, from starts that learned potentials proposed, and r²SCAN+rVV10, optB88-vdW and RPBE are single points on those structures. optB88-vdW is close kin to rev-vdW-DF2, so their agreement shows little, and RPBE has no dispersion, so it binds large fragments too weakly. A star marks what is adsorbed. Each fragment is alone in its cell on a clean face, where a film that grows is crowded and rough. Energies are electronic, with no zero-point energy unless they say so. Against 9 binding energies of H, O and small molecules on Ru, Rh and Ir, derived from measurements, the mean absolute error was 0.33 eV (29% of the mean size) in rev-vdW-DF2, 0.49 (43%) in r²SCAN+rVV10, 0.33 (29%) in optB88-vdW and 0.29 (25%) in RPBE. In rev-vdW-DF2, all of them were too strong. RPBE's error is mostly that of NH₃ and two alkanes, which it binds too weakly or not at all. In rev-vdW-DF2, 7 differences between them of over 0.2 eV (0.61 on average) were 25% off, and 100% had the right sign. So rev-vdW-DF2 missed our pass mark (0.2 eV and 25%, with differences under 50% off and 85% right in sign). Trends between faces are barely tested. No measured case had a halogen, a precursor or a large ligand, or was on Mo or a compound. In all 26 whole reactions that were checked against tabulated enthalpies (of metal halides, carbonyls and RuO₄), all four methods put the way from the gaseous precursor to the film too far uphill, by a mean 1.6 to 1.9 eV a molecule (47% to 57% of the mean size). Their spread doesn't show this error, and how it's shared among the steps is unknown."], "members": [{"member": "Al₃Sc(111)", "rev-vdW-DF2": 0.46, "r²SCAN+rVV10": 0.36, "optB88-vdW": 0.51, "RPBE": 0.42}, {"member": "Al₃Ta(110)", "note": "AlI* moves an atom of the slab by 0.86 Å, so it doesn't simply lie on the face as that was cut.", "rev-vdW-DF2": 0.58, "r²SCAN+rVV10": 0.76, "optB88-vdW": 0.54, "RPBE": 0.55}, {"member": "Al₃Ti(110)", "rev-vdW-DF2": 0.5, "r²SCAN+rVV10": 0.55, "optB88-vdW": 0.49, "RPBE": 0.36}, {"member": "D0₂₃-ZrAl₃(110)", "rev-vdW-DF2": 0.43, "r²SCAN+rVV10": 0.41, "optB88-vdW": 0.43, "RPBE": 0.31}, {"member": "γ-TiAl(110)", "rev-vdW-DF2": 0.36, "r²SCAN+rVV10": 0.39, "optB88-vdW": 0.35, "RPBE": 0.19}, {"member": "η₂-CuAl(001)", "rev-vdW-DF2": -0.17, "r²SCAN+rVV10": -0.08, "optB88-vdW": -0.19, "RPBE": -0.02}, {"member": "θ-CuAl₂(001)", "rev-vdW-DF2": 0.24, "r²SCAN+rVV10": 0.34, "optB88-vdW": 0.31, "RPBE": 0.23}, {"member": "θ-CuAl₂(101)", "rev-vdW-DF2": 0.16, "r²SCAN+rVV10": 0.06, "optB88-vdW": 0.23, "RPBE": -0.05}], "agreement": {"margin": 0.05, "all methods but RPBE": {"on_each_member's_sign": {"agree": 8, "disagree": 0}, "on_each_pair's_order": {"agree": 20, "disagree": 0, "too_close_to_tell": 8}}, "all methods": {"on_each_member's_sign": {"agree": 6, "disagree": 0, "too_close_to_tell": 2}, "on_each_pair's_order": {"agree": 18, "disagree": 1, "too_close_to_tell": 9}}, "r²SCAN+rVV10 against rev-vdW-DF2": {"on_each_member's_sign": {"agree": 8, "disagree": 0}, "on_each_pair's_order": {"agree": 22, "disagree": 0, "too_close_to_tell": 6}, "mean_difference": 0.0288, "mean_absolute_difference_as_percent_of_the_mean_size": 23.1, "mean_absolute_difference_in_changes_between_members_as_percent_of_their_mean_size": 43.1}, "optB88-vdW against rev-vdW-DF2": {"on_each_member's_sign": {"agree": 8, "disagree": 0}, "on_each_pair's_order": {"agree": 23, "disagree": 0, "too_close_to_tell": 5}, "mean_difference": 0.0138, "mean_absolute_difference_as_percent_of_the_mean_size": 9.3, "mean_absolute_difference_in_changes_between_members_as_percent_of_their_mean_size": 18.4}, "RPBE against rev-vdW-DF2": {"on_each_member's_sign": {"agree": 6, "disagree": 0, "too_close_to_tell": 2}, "on_each_pair's_order": {"agree": 23, "disagree": 0, "too_close_to_tell": 5}, "mean_difference": -0.0712, "mean_absolute_difference_as_percent_of_the_mean_size": 30.0, "mean_absolute_difference_in_changes_between_members_as_percent_of_their_mean_size": 48.6}}}, {"quantity": "the barrier, as the rise from the reactants to the highest of them, the top and the products, in eV", "methods_and_checks": ["Plane-wave PAW DFT. rev-vdW-DF2 made the structures and vibrations, from starts that learned potentials proposed, and r²SCAN+rVV10, optB88-vdW and RPBE are single points on those structures. optB88-vdW is close kin to rev-vdW-DF2, so their agreement shows little, and RPBE has no dispersion, so it binds large fragments too weakly. A star marks what is adsorbed. Each fragment is alone in its cell on a clean face, where a film that grows is crowded and rough. Energies are electronic, with no zero-point energy unless they say so. Against 15 barriers of small molecules on Ru, Rh, Ir and NiAl, derived from measurements (three are those of functionals that match molecular beams, one of them RPBE), the mean absolute error was 0.41 eV (46% of the mean size) in rev-vdW-DF2, 0.50 (55%) in r²SCAN+rVV10, 0.35 (39%) in optB88-vdW and 0.16 (18%) in RPBE. On average rev-vdW-DF2 put the 7 from the gas 0.56 eV (77%) too low, the 5 splittings on the surface 0.29 eV (31%) too low and the 3 recombinations 0.28 eV (22%) too high. In rev-vdW-DF2, 29 differences between them of over 0.2 eV (0.87 on average) were 58% off, and 86% had the right sign. So rev-vdW-DF2 missed our pass mark (0.2 eV and 25%, with differences under 50% off and 85% right in sign). RPBE met it. Trends between faces are barely tested. No measured case had a halogen, a precursor or a large ligand, or was on Mo or a silicide. In all 26 whole reactions that were checked against tabulated enthalpies (of metal halides, carbonyls and RuO₄), all four methods put the way from the gaseous precursor to the film too far uphill, by a mean 1.6 to 1.9 eV a molecule (47% to 57% of the mean size). Their spread doesn't show this error, and how it's shared among the steps is unknown."], "members": [{"member": "Al₃Sc(111)", "rev-vdW-DF2": 1.24, "r²SCAN+rVV10": 1.28, "optB88-vdW": 1.24, "RPBE": 1.24}, {"member": "Al₃Ta(110)", "note": "AlI* moves an atom of the slab by 0.86 Å, so it doesn't simply lie on the face as that was cut.", "rev-vdW-DF2": 0.68, "r²SCAN+rVV10": 0.76, "optB88-vdW": 0.68, "RPBE": 0.75}, {"member": "Al₃Ti(110)", "rev-vdW-DF2": 0.5, "r²SCAN+rVV10": 0.55, "optB88-vdW": 0.49, "RPBE": 0.55}, {"member": "D0₂₃-ZrAl₃(110)", "rev-vdW-DF2": 0.49, "r²SCAN+rVV10": 0.48, "optB88-vdW": 0.51, "RPBE": 0.52}, {"member": "γ-TiAl(110)", "rev-vdW-DF2": 0.45, "r²SCAN+rVV10": 0.46, "optB88-vdW": 0.45, "RPBE": 0.43}, {"member": "η₂-CuAl(001)", "rev-vdW-DF2": 0.61, "r²SCAN+rVV10": 0.65, "optB88-vdW": 0.61, "RPBE": 0.73}, {"member": "θ-CuAl₂(001)", "rev-vdW-DF2": 0.63, "r²SCAN+rVV10": 0.68, "optB88-vdW": 0.6, "RPBE": 0.62}, {"member": "θ-CuAl₂(101)", "rev-vdW-DF2": 0.87, "r²SCAN+rVV10": 0.75, "optB88-vdW": 0.9, "RPBE": 0.99}], "agreement": {"margin": 0.05, "all methods but RPBE": {"on_each_member's_sign": {"agree": 8, "disagree": 0}, "on_each_pair's_order": {"agree": 22, "disagree": 0, "too_close_to_tell": 6}}, "all methods": {"on_each_member's_sign": {"agree": 8, "disagree": 0}, "on_each_pair's_order": {"agree": 21, "disagree": 0, "too_close_to_tell": 7}}, "r²SCAN+rVV10 against rev-vdW-DF2": {"on_each_member's_sign": {"agree": 8, "disagree": 0}, "on_each_pair's_order": {"agree": 22, "disagree": 0, "too_close_to_tell": 6}, "mean_difference": 0.0175, "mean_absolute_difference_as_percent_of_the_mean_size": 7.3, "mean_absolute_difference_in_changes_between_members_as_percent_of_their_mean_size": 22.8}, "optB88-vdW against rev-vdW-DF2": {"on_each_member's_sign": {"agree": 8, "disagree": 0}, "on_each_pair's_order": {"agree": 23, "disagree": 0, "too_close_to_tell": 5}, "mean_difference": 0.00125, "mean_absolute_difference_as_percent_of_the_mean_size": 1.6, "mean_absolute_difference_in_changes_between_members_as_percent_of_their_mean_size": 7.1}, "RPBE against rev-vdW-DF2": {"on_each_member's_sign": {"agree": 8, "disagree": 0}, "on_each_pair's_order": {"agree": 22, "disagree": 0, "too_close_to_tell": 6}, "mean_difference": 0.045, "mean_absolute_difference_as_percent_of_the_mean_size": 7.7, "mean_absolute_difference_in_changes_between_members_as_percent_of_their_mean_size": 23.3}}}]}